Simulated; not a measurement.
{"material": "amorphous SiO₂/largely crystalline HfO₂ with an oxide layer of 50% Nb and 50% Ta", "family": "dipole layers between amorphous silica and largely crystalline hafnia", "design": {"dopant": "Nb", "codopant": "Ta", "share": 50}, "added_cations_1e14_per_cm2": {"Nb": 3.63, "Ta": 3.63}, "method": "Learned potentials made this structure. NEP89 quenched the two films, and PET-MAD relaxed them, and then, with every mass set to 25 u, melted the middle of the stack at 5000 K, held it at 3200 K for 4.5 ps, cooled it to 1400 K in 9 ps and then to 100 K, and relaxed it. r²SCAN at 500 eV (PAW, Γ point, dipole correction) then relaxed it for up to 12 steps, towards 0.12 eV/Å. Atoms tagged 0 stayed where the potentials put them, and those tagged 2 moved as one body. The undoped stacks' and crystalline oxides' values were calculated beforehand in the DFT code, with the same PAW files. A threshold shift is the vacuum step of a blank, which is the same stack with a layer of HfO₂, less this stack's.", "check_against_measurements": "This method missed its check: for six elements, differences between mean shifts were 0.32 V off, where 0.25 was allowed and predicting no change gives 0.44. That supports a large change's direction, and not its size. The other quantities are unchecked. No measured shift was compared for Nb.", "limits": "There is no silicon channel, gate metal or fixed charge, and the layer was put at the interface by hand. The potentials have no explicit long-range electrostatics. PET-MAD's energies favour large dipoles more than r²SCAN's do, so it probably exaggerates differences between layers. The slab's free faces can set its gap. The melt's height is fixed by an assumed volume for each oxide, which the added thickness mostly repeats.", "note": "This is one small glass. Its step scatters from glass to glass by 0.6 to 1.2 V, depending on the layer, so only the mean of many is a prediction. A state's shares are as the DFT code divides it among the atoms, and another division would give other shares.", "zero_of_the_shifts": "The blank only adds HfO₂ to HfO₂, which should shift nothing, yet its vacuum step lies 0.26 ± 0.05 V from that of the stack with no layer, for an unknown cause. So the zero of these shifts is unsure by about that much, and those from the blank were mostly more negative than the measured ones. This layer's mean shift is negative from the blank and positive from the stack with no layer, so the calculation doesn't show which way it moves a threshold.", "threshold_shift_of_all_cells_V": {"mean": -0.201, "standard_error": 0.067, "cells": 128, "mean_from_the_stack_with_no_layer": 0.063}, "r2SCAN": {"vacuum_step_hafnia_less_silica_eV": -1.657, "slab_gap_eV": 3.606, "highest_filled_state_shares": {"O": 0.96, "Si": 0.0, "Hf": 0.04, "Nb": 0.0, "Ta": 0.0}, "lowest_empty_state_shares": {"O": 0.33, "Si": 0.0, "Hf": 0.03, "Nb": 0.58, "Ta": 0.06}, "threshold_shift_V": -0.018, "largest_force_left_eV_per_angstrom": 0.106, "dopants": {"Nb": {"effective_coordination_number": 4.43, "oxygen_bond_angstrom": 1.901, "share_of_its_oxygens_on_Si": 0.12, "share_of_its_oxygens_on_Hf": 0.59}, "Ta": {"effective_coordination_number": 4.6, "oxygen_bond_angstrom": 1.898, "share_of_its_oxygens_on_Si": 0.39, "share_of_its_oxygens_on_Hf": 0.39}}, "Si_O_Si_bridges": 43, "oxygens_on_one_Si": 10, "O_O_bonds": 0}, "structure_from_the_learned_potentials": {"cell_angstrom": [10.5, 10.5, 30.0], "elements": "O O O Si O O O Si Si Si O O O O Si O O O O O O O O O O Si Si O O O Si Si O Si O O Si O O O Si Si Si O Si O O Si O O O O O O O O Si O Si O O Si Si O Si O Si Si O Si O O O Hf O O Hf O O Hf O O O Hf O O Hf Hf Hf O O Hf Hf O O O Hf Hf O O O O O O O Hf O Hf Hf Hf O O O O O O O Hf O O Hf O O Hf O Hf O O O Hf Hf O Hf O O O O O O O O Hf Hf O O O O Nb O O Ta O O O O O O Ta Nb O O O Ta O O O Nb Ta O O Nb O", "tags": "1001110110101101100000101001101011100010000010100111001000101100001101112212211111121222211122112122221221111212122211112211211111112121122221211111111111111111111111111111", "positions_angstrom": [[7.232, 8.528, 14.099], [8.244, 7.063, 5.245], [1.873, 1.411, 7.064], [9.763, 3.692, 12.458], [2.299, 4.202, 12.212], [2.078, 5.952, 10.207], [1.326, 9.439, 7.333], [6.238, 10.398, 10.948], [10.21, 2.94, 9.682], [7.905, 9.722, 8.54], [6.052, 1.317, 10.224], [9.821, 8.393, 6.523], [7.231, 10.478, 12.205], [4.139, 2.541, 11.596], [4.308, 3.884, 6.453], [9.124, 1.265, 14.16], [5.653, 3.748, 10.039], [9.495, 9.501, 8.87], [7.973, 9.884, 5.329], [5.726, 4.216, 5.73], [7.394, 2.097, 5.597], [3.8, 10.243, 7.558], [8.194, 4.013, 15.952], [7.485, 3.846, 7.646], [6.997, 5.722, 9.022], [7.238, 3.66, 6.033], [0.405, 1.994, 6.813], [9.729, 2.514, 11.229], [4.061, 3.641, 14.07], [1.698, 5.361, 7.8], [4.624, 6.693, 11.403], [2.68, 9.256, 8.181], [1.232, 3.471, 9.892], [3.237, 9.307, 11.219], [4.715, 7.914, 14.701], [7.784, 0.582, 7.659], [1.443, 4.853, 6.269], [3.001, 4.612, 5.759], [0.211, 3.161, 13.722], [8.394, 4.509, 5.255], [8.338, 4.94, 8.504], [3.43, 1.327, 7.454], [1.965, 6.646, 8.739], [0.536, 7.417, 8.796], [6.004, 7.505, 13.814], [4.382, 4.26, 8.057], [9.277, 4.257, 9.543], [0.031, 8.687, 7.926], [7.431, 8.528, 7.502], [2.53, 9.596, 9.777], [4.718, 9.936, 11.289], [5.799, 7.497, 12.183], [0.649, 3.451, 6.176], [0.347, 5.81, 5.466], [6.986, 9.511, 9.824], [4.195, 2.248, 6.366], [9.213, 5.822, 5.781], [9.158, 5.789, 7.408], [4.838, 2.354, 10.123], [9.852, 1.128, 5.933], [3.364, 7.724, 11.52], [10.394, 2.005, 14.807], [8.248, 0.815, 6.105], [3.086, 7.684, 8.12], [8.273, 8.459, 6.086], [10.147, 2.132, 8.209], [1.415, 4.696, 10.972], [5.489, 5.04, 9.11], [3.798, 1.894, 8.926], [3.837, 3.872, 12.474], [0.015, 4.961, 11.737], [4.763, 6.305, 9.834], [9.156, 0.963, 22.48], [5.233, 9.8, 23.18], [7.167, 2.603, 20.477], [3.959, 2.657, 24.378], [5.432, 6.12, 22.868], [9.273, 9.752, 20.665], [9.448, 7.836, 22.122], [2.629, 4.044, 20.604], [9.88, 6.208, 14.382], [9.272, 7.436, 18.618], [4.242, 2.368, 20.698], [2.852, 7.683, 24.124], [1.799, 6.213, 21.196], [1.064, 4.333, 22.685], [5.326, 2.587, 22.838], [7.786, 0.92, 24.016], [0.394, 6.329, 22.668], [2.343, 3.014, 16.31], [6.931, 2.356, 17.398], [5.611, 9.109, 19.175], [2.612, 4.336, 23.987], [3.413, 9.638, 24.573], [8.952, 3.759, 22.192], [7.251, 6.557, 21.728], [10.494, 2.531, 22.945], [2.613, 0.696, 20.689], [6.031, 8.069, 23.669], [6.881, 5.908, 24.365], [3.818, 4.24, 22.342], [6.346, 4.306, 22.461], [5.643, 9.351, 17.083], [8.746, 9.441, 23.978], [1.158, 8.278, 23.215], [8.297, 8.422, 17.083], [2.256, 9.852, 17.121], [3.805, 8.77, 16.281], [7.918, 4.554, 20.573], [8.007, 7.542, 23.539], [6.348, 0.954, 14.495], [9.155, 2.59, 24.497], [10.182, 2.356, 16.372], [1.481, 2.666, 24.55], [1.582, 6.092, 24.429], [1.136, 0.674, 23.009], [6.644, 9.213, 21.064], [8.252, 7.946, 20.3], [1.511, 9.538, 20.953], [3.865, 4.205, 19.017], [10.243, 9.77, 22.416], [3.886, 7.71, 22.466], [4.323, 6.449, 20.437], [5.435, 2.734, 19.135], [6.17, 10.477, 24.755], [5.003, 5.957, 18.633], [1.918, 8.334, 14.916], [1.558, 2.378, 21.209], [7.872, 6.737, 16.174], [2.791, 7.843, 20.349], [7.768, 0.604, 20.241], [2.335, 1.338, 18.799], [7.918, 4.234, 23.863], [1.494, 7.304, 18.893], [6.449, 0.859, 22.451], [9.562, 5.913, 20.633], [8.966, 4.271, 18.786], [6.68, 2.673, 24.346], [9.311, 5.966, 23.875], [3.836, 0.861, 22.502], [4.037, 5.948, 24.387], [6.005, 0.745, 16.436], [2.711, 1.056, 24.148], [3.948, 9.596, 20.247], [2.252, 5.825, 15.334], [4.499, 1.87, 17.438], [2.248, 9.927, 12.363], [1.18, 9.749, 13.915], [7.901, 10.218, 16.066], [4.03, 7.807, 18.174], [8.104, 5.399, 14.792], [7.719, 9.468, 18.794], [8.988, 1.481, 18.843], [6.42, 5.954, 14.147], [8.43, 4.273, 13.143], [4.04, 0.235, 15.695], [6.361, 4.612, 19.283], [8.763, 2.838, 17.586], [2.729, 1.165, 17.0], [1.149, 4.414, 19.279], [10.136, 8.406, 16.227], [10.008, 9.403, 13.494], [3.37, 4.413, 15.649], [4.566, 5.268, 12.157], [5.968, 0.671, 19.22], [1.171, 0.919, 14.885], [0.216, 5.978, 19.007], [7.798, 10.393, 14.033], [4.676, 5.16, 16.7], [0.159, 5.758, 17.043], [0.525, 6.881, 15.634], [6.58, 7.268, 19.012]]}, "structure_after_r2SCAN": {"cell_angstrom": [10.5, 10.5, 30.0], "elements": "O O O Si O O O Si Si Si O O O O Si O O O O O O O O O O Si Si O O O Si Si O Si O O Si O O O Si Si Si O Si O O Si O O O O O O O O Si O Si O O Si Si O Si O Si Si O Si O O O Hf O O Hf O O Hf O O O Hf O O Hf Hf Hf O O Hf Hf O O O Hf Hf O O O O O O O Hf O Hf Hf Hf O O O O O O O Hf O O Hf O O Hf O Hf O O O Hf Hf O Hf O O O O O O O O Hf Hf O O O O Nb O O Ta O O O O O O Ta Nb O O O Ta O O O Nb Ta O O Nb O", "tags": "1001110110101101100000101001101011100010000010100111001000101100001101112212211111121222211122112122221221111212122211112211211111112121122221211111111111111111111111111111", "positions_angstrom": [[7.288, 8.234, 14.054], [8.244, 7.063, 5.245], [1.873, 1.411, 7.064], [9.804, 3.458, 12.428], [2.291, 4.154, 12.206], [2.015, 5.937, 10.215], [1.326, 9.439, 7.333], [6.23, 10.315, 10.948], [10.221, 2.919, 9.656], [7.905, 9.722, 8.54], [6.061, 1.255, 10.26], [9.821, 8.393, 6.523], [7.245, 10.288, 12.187], [4.112, 2.482, 11.53], [4.308, 3.884, 6.453], [9.149, 0.978, 14.117], [5.704, 3.686, 10.003], [9.495, 9.501, 8.87], [7.973, 9.884, 5.329], [5.726, 4.216, 5.73], [7.394, 2.097, 5.597], [3.8, 10.243, 7.558], [8.116, 3.652, 15.911], [7.485, 3.846, 7.646], [6.999, 5.711, 9.034], [7.238, 3.66, 6.033], [0.405, 1.994, 6.813], [9.757, 2.368, 11.146], [4.091, 3.432, 13.992], [1.698, 5.361, 7.8], [4.618, 6.603, 11.368], [2.68, 9.256, 8.181], [1.24, 3.455, 9.867], [3.238, 9.231, 11.219], [4.747, 7.559, 14.607], [7.784, 0.582, 7.659], [1.443, 4.853, 6.269], [3.001, 4.612, 5.759], [0.265, 2.86, 13.659], [8.394, 4.509, 5.255], [8.338, 4.94, 8.504], [3.43, 1.327, 7.454], [1.965, 6.646, 8.739], [0.536, 7.417, 8.796], [6.06, 7.223, 13.73], [4.382, 4.26, 8.057], [9.28, 4.238, 9.534], [0.031, 8.687, 7.926], [7.431, 8.528, 7.502], [2.54, 9.572, 9.784], [4.716, 9.861, 11.308], [5.846, 7.35, 12.109], [0.649, 3.451, 6.176], [0.347, 5.81, 5.466], [6.96, 9.463, 9.791], [4.195, 2.248, 6.366], [9.213, 5.822, 5.781], [9.158, 5.789, 7.408], [4.866, 2.306, 10.102], [9.852, 1.128, 5.933], [3.379, 7.648, 11.496], [10.429, 1.709, 14.75], [8.248, 0.815, 6.105], [3.086, 7.684, 8.12], [8.273, 8.459, 6.086], [10.147, 2.132, 8.209], [1.397, 4.653, 10.974], [5.506, 4.992, 9.1], [3.798, 1.894, 8.926], [3.826, 3.786, 12.434], [-0.009, 4.797, 11.769], [4.728, 6.23, 9.8], [9.03, 0.448, 22.368], [5.107, 9.284, 23.069], [7.108, 2.116, 20.374], [3.833, 2.142, 24.267], [5.306, 5.605, 22.756], [9.244, 9.262, 20.528], [9.328, 7.34, 22.021], [2.528, 3.522, 20.491], [9.859, 5.844, 14.309], [9.246, 6.972, 18.533], [4.184, 1.851, 20.592], [2.726, 7.167, 24.013], [1.734, 5.698, 21.122], [0.938, 3.818, 22.574], [5.2, 2.072, 22.726], [7.66, 0.405, 23.904], [0.269, 5.814, 22.556], [2.344, 2.602, 16.202], [6.886, 1.938, 17.327], [5.566, 8.632, 19.084], [2.486, 3.82, 23.876], [3.287, 9.122, 24.462], [8.843, 3.253, 22.089], [7.168, 6.023, 21.623], [10.368, 2.016, 22.833], [2.548, 0.179, 20.562], [5.905, 7.553, 23.558], [6.755, 5.392, 24.254], [3.692, 3.725, 22.231], [6.22, 3.79, 22.349], [5.611, 8.889, 17.0], [8.62, 8.926, 23.867], [1.032, 7.762, 23.104], [8.356, 8.051, 16.989], [2.22, 9.409, 16.962], [3.787, 8.313, 16.198], [7.835, 4.081, 20.487], [7.881, 7.026, 23.428], [6.357, 0.617, 14.494], [9.029, 2.075, 24.386], [10.18, 2.075, 16.304], [1.355, 2.15, 24.438], [1.456, 5.576, 24.317], [1.01, 0.159, 22.898], [6.617, 8.719, 20.956], [8.188, 7.451, 20.194], [1.468, 9.013, 20.838], [3.798, 3.742, 18.939], [10.117, 9.255, 22.305], [3.76, 7.195, 22.355], [4.303, 5.957, 20.396], [5.375, 2.261, 19.041], [6.044, 9.962, 24.644], [4.963, 5.496, 18.581], [1.929, 7.918, 14.779], [1.476, 1.849, 21.096], [7.862, 6.394, 16.091], [2.744, 7.342, 20.294], [7.749, 0.136, 20.104], [2.336, 0.851, 18.67], [7.792, 3.718, 23.752], [1.475, 6.779, 18.806], [6.323, 0.343, 22.34], [9.505, 5.421, 20.549], [8.898, 3.842, 18.698], [6.554, 2.157, 24.234], [9.185, 5.451, 23.764], [3.71, 0.345, 22.39], [3.911, 5.433, 24.275], [5.982, 0.301, 16.408], [2.585, 0.541, 24.037], [3.928, 9.104, 20.199], [2.27, 5.468, 15.34], [4.462, 1.467, 17.314], [2.227, 9.783, 12.372], [1.195, 9.414, 13.909], [7.925, 9.873, 16.03], [3.985, 7.348, 18.113], [8.085, 5.034, 14.732], [7.682, 8.99, 18.691], [8.958, 1.039, 18.732], [6.468, 5.661, 13.994], [8.429, 3.91, 13.114], [4.032, -0.212, 15.609], [6.3, 4.125, 19.191], [8.707, 2.426, 17.491], [2.705, 0.729, 16.854], [1.058, 3.904, 19.17], [10.202, 8.026, 16.185], [10.028, 9.091, 13.477], [3.37, 4.034, 15.617], [4.546, 5.183, 12.124], [5.95, 0.195, 19.06], [1.173, 0.59, 14.883], [0.158, 5.493, 18.909], [7.829, 10.105, 13.997], [4.707, 4.746, 16.644], [0.113, 5.323, 16.939], [0.524, 6.476, 15.561], [6.533, 6.79, 18.956]]}, "run_times": ["melt and quench of 2 cells with the learned potential PET-MAD, 64 runs (172 atoms): 2,566 to 5,999 s each on 4 vCPUs (AMD EPYC, Intel Xeon).", "r²SCAN relaxation, 128 runs (172 atoms): 135 to 1,030 s each on 16 vCPUs (AMD EPYC, Intel Xeon).", "HSE06 single point, 4 runs (172 atoms): 442 to 1,088 s each on 16 vCPUs (AMD EPYC, Intel Xeon)."]}